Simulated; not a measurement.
{"material": "I4/mmm TaNi₂(110) on Fm-3m Rh(111)", "family": "joints between two conductors", "design": {"substrate": "Rh", "film": "TaNi2", "fit": 1}, "method": "One abrupt interface between two stoichiometric slabs in vacuum, at 0 K, with the film strained to the substrate. Each crystal was relaxed beforehand in r²SCAN+rVV10 in VASP. The learned potential PET-MAD ranked its faces and endings, and with D3 chose the arrangement, and but for a ferromagnet set the film's thinning and inner displacements and each slab's far face, which DFT holds as they are. r²SCAN+rVV10 in our DFT code (PAW, 480 eV, dipole correction) relaxed up to 6 Å on each side of the interface, and the same atoms of each slab alone, for up to three pairs of endings. The values are those of the pair with the highest work of separation less what its two cuts cost in the potential.", "check_against_measurements": {"summary": "The works were compared with published values for 30 pairs. The 6 pairs of solid elements, whose values rest on estimated surface energies, were 0.27 J/m² off (root mean square), but the 24 of a metal on a carbide, nitride or boride, mostly measured as liquid drops and then raised by 28% (the median by which the solid metals' calculated surface energies exceed their liquids' measured surface tensions), were 1.3 J/m² too high on average, and their differences hardly beat predicting none (1.15 against 1.26 J/m²). The work functions of 41 faces, nearly all of elements, were 0.31 eV off, and 0.11 eV too low on average. Works between other compounds, and the distance, are unchecked. About a fifth of the library was added after this comparison: most of its magnets, ordered alloys and semimetals, every crystal of over 24 atoms, and those with Pr, Nd or a noble gas.", "properties": {"work of separation": {"bar": "missed, with an error in a change of 1.18 J/m², against a bar of 0.45 and 1.44 for predicting no change", "least_change_taken_as_resolved": "1.45 J/m²"}, "contact potential": {"bar": "missed, with an error in a change of 0.41 eV, against a bar of 0.30 and 0.82 for predicting no change", "least_change_taken_as_resolved": "0.45 eV"}}}, "warnings": ["Nothing tests whether the two crystals would react, or whether this interface could be grown. Other faces, endings or oxygen contents can give very different values."], "substrate": {"formula": "Rh", "space_group": "Fm-3m", "lattice_lengths_A": [3.795, 3.795, 3.795], "face": "(111)", "cells_in_the_ending": 1, "outer_planes_before_relaxing": "Rh, Rh at 2.2 Å", "bare_work_function_eV": 5.22}, "film": {"formula": "TaNi2", "space_group": "I4/mmm", "lattice_lengths_A": [3.135, 3.135, 7.807], "face": "(110)", "cells_in_the_ending": 1, "outer_planes_before_relaxing": "TaNi₂, TaNi₂ at 2.2 Å", "bare_work_function_eV": 4.78}, "fit": "1 cell of TaNi₂(110) on 3 of Rh(111), with [1-11] along [1-21], in 18.7 Å² and 36 atoms; the film is strained by +4.8% and +3.1% in the plane and −2.1% along its normal", "values": {"work_of_separation_J_per_m2": 5.84, "shortest_distance_across_A": 2.56, "contact_potential_eV": -0.44}, "standard_errors": {}, "definitions": {"work_of_separation_J_per_m2": "The energy to part the interface into two relaxed slabs, with the film still strained.", "shortest_distance_across_A": "The shortest distance between an atom of the substrate and one of the film.", "contact_potential_eV": "The film's work function less the substrate's, on the bare faces that join."}, "search": ["the learned potential PET-MAD, with D3's dispersion, relaxed 32 placings, and has a work of separation of 6.09 J/m² for this one", "TaNi₂ ends, before relaxing and in one cell of its face, in TaNi₂, TaNi₂ at 2.2 Å"], "other_endings": [], "bonding": "shortest distance across 2.56 Å (Ta–Rh, the film's atom first); contacts within 1.17 times their covalent radii and 0.7 Å of both atoms' shortest: Ta–Rh 16.0 per nm² at 2.56–2.61 Å, Ni–Rh 32.1 per nm² at 2.60–2.62 Å", "structure": {"cell_A": [[0.0, 4.647, 0.0], [-4.025, -2.324, 0.0], [0.0, 0.0, 38.4]], "symbols": "Rh Rh Rh Rh Rh Rh Rh Rh Rh Rh Rh Rh Rh Rh Rh Rh Rh Rh Ta Ni Ni Ta Ni Ni Ta Ni Ni Ta Ni Ni Ta Ni Ni Ta Ni Ni", "substrate_atoms": 18, "positions_from_the_learned_potential_A": [[-1.34, 0.77, 7.38], [-2.68, 1.55, 9.52], [-2.68, 0.0, 11.68], [-1.34, 0.78, 13.88], [-2.68, 1.55, 16.06], [-2.67, -0.02, 18.25], [-2.68, 3.1, 7.38], [-4.02, -0.78, 9.52], [-4.02, -2.32, 11.68], [-2.68, 3.1, 13.87], [-4.01, -0.77, 16.03], [-0.03, 0.03, 18.26], [-4.02, 0.77, 7.38], [-1.34, 3.87, 9.52], [-1.34, 2.33, 11.68], [-4.01, 0.78, 13.87], [-1.33, 3.87, 16.03], [-1.31, 2.34, 18.25], [-0.92, 0.53, 31.02], [-3.59, 0.56, 31.0], [-2.28, 2.82, 31.0], [-2.94, 1.7, 28.93], [-1.59, -0.6, 28.93], [-0.27, 1.67, 28.93], [-0.92, 0.53, 26.76], [-3.59, 0.54, 26.76], [-2.27, 2.85, 26.76], [-2.82, 1.63, 24.6], [-1.36, -0.77, 24.61], [-0.01, 1.56, 24.61], [-0.94, 0.55, 22.47], [-3.79, 0.62, 22.47], [-2.43, 2.97, 22.47], [-2.75, 1.59, 20.33], [-1.36, -0.77, 20.37], [-0.01, 1.56, 20.37]], "relaxed_positions_A": [[-1.34, 0.77, 7.38], [-2.68, 1.55, 9.52], [-2.68, 0.0, 11.68], [-1.34, 0.78, 13.88], [-2.68, 1.55, 16.08], [-2.68, -0.05, 18.26], [-2.68, 3.1, 7.38], [-4.02, -0.78, 9.52], [-4.02, -2.32, 11.68], [-2.67, 3.09, 13.87], [-4.01, -0.77, 16.04], [-0.07, 0.05, 18.27], [-4.02, 0.77, 7.38], [-1.34, 3.87, 9.52], [-1.34, 2.33, 11.68], [-4.01, 0.78, 13.87], [-1.33, 3.87, 16.04], [-1.29, 2.36, 18.26], [-0.97, 0.57, 31.02], [-3.63, 0.59, 31.0], [-2.33, 2.86, 31.0], [-2.98, 1.73, 28.93], [-1.63, -0.57, 28.93], [-0.32, 1.7, 28.93], [-0.97, 0.56, 26.76], [-3.64, 0.57, 26.76], [-2.32, 2.88, 26.76], [-2.88, 1.67, 24.6], [-1.43, -0.72, 24.62], [-0.09, 1.61, 24.62], [-0.97, 0.57, 22.48], [-3.81, 0.64, 22.46], [-2.45, 2.98, 22.46], [-2.75, 1.59, 20.29], [-1.36, -0.76, 20.39], [-0.02, 1.57, 20.39]], "largest_force_eV_per_A": 0.02}, "run_times": ["structure search with the learned potential PET-MAD and D3 (36 atoms): 93 s on 16 vCPUs (AMD EPYC).", "r²SCAN+rVV10 relaxation of a slab in our DFT code, 3 runs (18 to 36 atoms): 13 to 99 s each on 16 vCPUs (AMD EPYC).", "r²SCAN+rVV10 single point of a slab in our DFT code, 3 runs (18 to 36 atoms): 13 to 61 s each on 16 vCPUs (AMD EPYC)."]}